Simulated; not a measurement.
{"formula": "AlI3", "space_group": "P2_1/c", "property": "relaxed structure and ground state", "method": {"name": "LAK", "program": "VASP 6.6.1", "in_general": "The crystal is relaxed with density functional theory in VASP, a plane-wave PAW code, using LAK, a meta-GGA functional, with spin. DFT starts from a learned potential's guess (PET-MAD or PET-OMat) where that lies near the starting structure, and from the starting structure too where the guess goes far. A few collinear magnetic orders are tried wherever a moment survives, and the relaxation keeps the starting symmetry unless such an order lowers it. All this is at 0 K, for perfectly ordered crystals, without zero-point energy, spin–orbit coupling, a Hubbard U or long-range dispersion forces. VASP gives the energies, forces and stresses, and our own optimiser moves the atoms and the cell, with the stress corrected for the finite cutoff.", "caveats": ["Spin–orbit coupling, which is left out, may narrow this gap. In our tests on 207 iodides, pooled over methods from PBE and r²SCAN to hybrids and G₀W₀, it took 0.2 eV off the gap in the median, and up to 0.5."]}, "structure": {"cell": {"a": 9.753, "b": 6.193, "c": 12.101, "beta": 107.95}, "sites": [["Al", "4e", 0.1942, 0.0025, 0.0482], ["I", "4e", 0.0012, 0.7247, 0.3839], ["I", "4e", 0.327, 0.2504, 0.4534], ["I", "4e", 0.3305, 0.7414, 0.7091]], "relaxed_in": "LAK", "starting_structure": "a measured one from the Crystallography Open Database", "before_relaxation": {"space_group": "P2_1/c", "cell": {"a": 9.591, "b": 6.069, "c": 11.902, "beta": 108.05}, "sites": [["Al", "4e", 0.1947, 0.0019, 0.0485], ["I", "4e", 0.0008, 0.7312, 0.3833], ["I", "4e", 0.3274, 0.2495, 0.4538], ["I", "4e", 0.3295, 0.7448, 0.7094]]}}, "values": {"volume_Å3_per_atom": 43.46, "density_g_per_cm3": 3.89, "formation_energy_eV_per_atom": -0.704, "band_gap_eV": 3.54, "least_direct_gap_eV": 3.56, "magnetic_order": "none"}, "measured": ["Measured at an unlisted temperature: a = 9.591 Å, b = 6.069 Å, c = 11.902 Å and β = 108.05° (Zeitschrift für Kristallographie 219, 88, 2004; COD 8104000). The relaxed volume is 5.6% larger. In the measured cell, the relaxed fractional coordinates put every atom within 0.04 Å of its measured place."], "notes_on_the_results": {"notes": ["Relaxed AlI₃: space group P2_1/c, 16 atoms in the primitive cell, 43.46 Å³ per atom, 3.89 g/cm³", "Neighbours: Al has 4 I (2 at 2.50 and 2 at 2.68 Å) [AlI₄ tetrahedron, angles 95 to 120°]. I1 has 2 Al at 2.68 Å (85° apart). I2 has 1 Al at 2.50 Å. I3 has 1 Al at 2.50 Å. The shortest Al–Al distance is 3.60 Å.", "The strongest bonds, judged by their lengths, form separate Al₂I₆ groups, and the shortest contact between those is I–I at 4.25 Å.", "Formation energy: −0.704 eV per atom, from fcc Al (space group Fm-3m) and solid I₂ (space group Cmce).", "Magnetism: no moments survive from a start with parallel spins.", "Band gap (LAK): 3.54 eV, indirect, from a point near k = (0.32, 0.37, 0.31) to Γ. The least direct gap is 3.56 eV, at Γ. Spin–orbit coupling, which is left out, may narrow this gap. In our tests on 207 iodides, pooled over methods from PBE and r²SCAN to hybrids and G₀W₀, it took 0.2 eV off the gap in the median, and up to 0.5. Here k is in the reciprocal axes of the conventional cell."]}, "run_times": {"this_calculation": ["VASP, LAK single point (16 atoms, 9 k-points, spin-polarised, light settings): 5.0 min on 4 vCPUs (AMD EPYC).", "The learned potential PET-OMat, finite-difference Hessian to precondition DFT's relaxation, 2 runs (16 atoms): 9 to 11 s each on 4 vCPUs.", "VASP, LAK relaxation, 2 runs (16 atoms): 5.9 min (9 k-points, 5 steps) and 7.3 min (36 k-points, 3 steps) on 16 vCPUs (AMD EPYC).", "VASP, LAK single point with band energies (16 atoms, 18 k-points, bands at 85 k-points): 12 min on 16 vCPUs (AMD EPYC).", "Together these used 7.0 vCPU-hours."]}}